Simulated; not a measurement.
{"formula": "AgAu5Zn2", "space_group": "Immm", "property": "electric field gradients and quadrupole couplings", "method": {"name": "r²SCAN", "program": "dft", "known_error": "These runs use's own PAW data, which differ from the ground state's."}, "notes": ["The gradients are for atoms at rest. Vzz is the tensor's principal value of largest size. A coupling is the size of eQVzz/h, for the isotope's tabulated quadrupole moment Q (Stone, IAEA, INDC(NDS)-0833, 2021). A site's number counts its element's sites in the structure's order.", "Spin–orbit coupling is left out, which can move the gradients at and beside Au. In our tests it moved some heavy elements' by next to nothing, and Bi's in Bi₂Se₃ by over half."], "caution": "Some of these results are doubtful; see the notes after them.", "values": {"sites": {"Ag": {"Vzz_1e21_V_per_m2": 4.14, "asymmetry": 0.28}, "Au1": {"Vzz_1e21_V_per_m2": 5.3, "asymmetry": 0.55, "Vzz_axis": "along c (towards a neighbouring Zn)", "isotope": "197Au", "quadrupole_coupling_size_MHz": 70.2, "highest_NQR_line_MHz": 36.8}, "Au2": {"Vzz_1e21_V_per_m2": 7.3, "asymmetry": 0.62, "Vzz_axis": "at 50° to its shortest bond (to Zn)", "isotope": "197Au", "quadrupole_coupling_size_MHz": 96.6, "highest_NQR_line_MHz": 51.3}, "Zn": {"Vzz_1e21_V_per_m2": 6.27, "asymmetry": 0.48, "isotope": "67Zn", "quadrupole_coupling_size_MHz": 18.5, "highest_NQR_line_MHz": 5.32}}}, "structure": {"cell": {"a": 2.977, "b": 8.424, "c": 10.778}, "sites": [["Ag", "2a", 0, 0, 0], ["Au", "2d", 0.5, 0, 0.5], ["Au", "8l", 0, 0.2411, 0.3681], ["Zn", "4j", 0.5, 0, 0.2541]], "relaxed_in": "r²SCAN", "starting_structure": "a calculated one from the Alexandria database"}, "ground_state": {"method": "r²SCAN", "program": "dft", "energy_above_hull_meV_per_atom": 50, "magnetic_order": "none"}, "notes_on_the_results": {"notes": ["At Au1, a coarser mesh of k-points changes the gradient by 5%.", "At Au2, a coarser mesh of k-points changes the gradient by 6%.", "By Löwdin's projections in the DFT code, Au1's d orbitals hold 9.78 electrons, and dxy + dx²−y² − (dxz + dyz)/2 − dz² is +0.01, with z along the axis of Vzz; Au2's d orbitals hold 9.78 electrons, and dxy + dx²−y² − (dxz + dyz)/2 − dz² is 0.00, with z along the axis of Vzz. These counts move charge from anions to cations, so they compare only between sites with like neighbours, and to about 0.03 electron. A positive imbalance makes Vzz more positive, but uneven p orbitals, which aren't counted, often outweigh it.", "The gradient at Au1 and Au2 is less sure than the known error says. Those of linear gold(I) were 11 to 38% too small, and those of square-planar gold(III) up to 1.9 mm/s off, most of all where the measured one is near zero.", "At Ag and Zn, a coarser mesh of k-points may change the gradient by up to a quarter, or by 0.04 × 10²¹ V/m² where it is small.", "The remaining notes are on the crystal's structure and ground state.", "Another structure of this formula, one from Alexandria in space group Pbam, lies 19 meV per atom below the crystal."]}, "run_times": {"this_property": ["r²SCAN single point with electric field gradients (8 atoms, 3,000 k-points): 3.4 min on 4 vCPUs (Intel Xeon).", "r²SCAN single point with electric field gradients on a coarser k-mesh as a check (8 atoms, 1,536 k-points): 19 s on 4 vCPUs (AMD EPYC).", "r²SCAN single point (8 atoms, 648 k-points): 52 s on 4 vCPUs (Intel Xeon).", "Together these used 18 vCPU-minutes."]}}